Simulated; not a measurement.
{"material": "amorphous Zr₂Al₂O₇", "defect": "electrons trapped by the film itself, singly and as a closed-shell pair", "method": "These results are calculated by density functional theory, in the hybrid HSE06 unless a key names another functional. The film is modelled by 6 periodic cells, with no surface, which were chosen from 8 for a low energy and a wide gap. First the learned potential PET-MAD-S 1.6 quenched them from the melt at about 60 K/ps, with springs to keep hot anions from pairing. r²SCAN then aged each by keeping whichever of over 100 local disturbances lowered it, and r²SCAN+rVV10 relaxed it to zero stress. Plain r²SCAN then relaxed its atoms once more. Each site is one cell, with the deepest trap that was found in it at each charge. A pair can lie elsewhere than a single carrier, or switch several bonds, so U needn't be one trap's. Our plane-wave PAW DFT code relaxed each charge at fixed volume and spin, first in r²SCAN (500 eV) from distorted starts and from the neighbouring charges' structures, and then in HSE06 (450 eV) from the best of those, at Γ. Spin–orbit coupling and zero-point motion are left out. Charged cells have Kumagai and Oba's correction, and vertical levels that of Gake et al., both in our own code, with the film's dielectric constants from perturbation theory in r²SCAN, at Γ in one to three of its cells.", "known_error": "In our tests, mostly on vacancies, H and main-group guests in oxides and nitrides, a site's thermodynamic level in HSE06 moved by 0.05 eV in VASP at the same structures (root mean square), by 0.2 in a cell four times as large, and by 0.2 with 60% more starts, which moved a mean of six sites by 0.1. Most hardly moved, and a few by 1 eV or more. Those starts moved HSE06's vertical levels by 0.4 eV, and formation energies in both HSE06 and r²SCAN by 0.2, apart from two sites in Si₃N₄. Where we compared them, HSE06's gaps of such cells lay from about 1.5 eV under measured ones (SiO₂ and AlN) to about 1 over (Nb₂O₅), so whether a level near an edge is in a real film's gap isn't settled.", "check_against_measurements": "In HSE06, eleven vertical levels in amorphous oxides were 0.9 eV from measured absorption, photoemission and detrapping energies (root mean square), which misses our bar of 0.6, though an absorption also has the attraction that these leave out. The error in a change was 1.2 eV, against 2.1 for predicting none. HSE06's thermodynamic levels in two silicate glasses failed against redox potentials in melts: under 80% of pairs were in order, and changes were worse than predicting none. A melt compensates each charge and these cells don't, and the errors follow the defect's charge, by about 1 eV for each unit.", "definitions": "A level is the Fermi level at which two relaxed charges are equal in energy, whatever barrier lies between them. A vertical level keeps the atoms of its first charge, and has no attraction between electron and hole. Each method's edges are its own highest filled and lowest empty levels of the same cell with nothing added. They can be tail states, and they and the film's own traps can lie on the miscoordinated atoms that a fast quench leaves. U is the level at which a charge gains an electron less that at which it loses one. A carrier counts as spread if under about half of it lies in a sphere of 15 atoms' volume. So small a cell can't hold a shallow, hydrogen-like state. A state with no unpaired electron is spin-restricted. Each method has its own state of each charge, which is the lowest that it found, except that one with a spread carrier has to be 0.7 eV lower to count. Charges that weren't tried can be lower, as the film itself can trap further carriers. A bond is any contact within 0.45 Å of the covalent radii's sum that no third atom bridges at over 80°.", "charges_tried": ["0", "−1", "−2"], "sites": 6, "levels": [{"charges": "0/−1", "above_valence_edge_in_hse06_ev": {"mean": 4.69, "standard_deviation": 0.18, "sites": 6}, "below_conduction_edge_in_hse06_ev": {"mean": 0.58, "standard_deviation": 0.11, "sites": 6}, "above_valence_edge_by_site_in_hse06_ev": [4.99, 4.76, 4.66, 4.54, 4.47, 4.74], "above_valence_edge_in_r2scan_ev": {"mean": 3.83, "standard_deviation": 0.16, "sites": 6}}, {"charges": "−1/−2", "above_valence_edge_in_hse06_ev": {"mean": 4.89, "standard_deviation": 0.28, "sites": 6}, "below_conduction_edge_in_hse06_ev": {"mean": 0.38, "standard_deviation": 0.47, "sites": 6}, "above_valence_edge_by_site_in_hse06_ev": [4.58, 4.65, 5.16, 4.7, 5.2, 5.08], "above_valence_edge_in_r2scan_ev": {"mean": 4.07, "standard_deviation": 0.24, "sites": 6}, "notes_on_hse06": ["At 2 of the 6 sites it lies above the conduction edge, so charge −2 is at best metastable."]}, {"charges": "0/−2", "above_valence_edge_in_hse06_ev": {"mean": 4.79, "standard_deviation": 0.11, "sites": 6}, "below_conduction_edge_in_hse06_ev": {"mean": 0.48, "standard_deviation": 0.27, "sites": 6}, "above_valence_edge_by_site_in_hse06_ev": [4.79, 4.71, 4.91, 4.62, 4.83, 4.91], "above_valence_edge_in_r2scan_ev": {"mean": 3.95, "standard_deviation": 0.11, "sites": 6}}], "vertical_levels": [{"from_charge": "−1", "to_charge": "0", "above_valence_edge_in_hse06_ev": {"mean": 3.54, "standard_deviation": 0.2, "sites": 6}, "below_conduction_edge_in_hse06_ev": {"mean": 1.73, "standard_deviation": 0.21, "sites": 6}, "above_valence_edge_by_site_in_hse06_ev": [3.89, 3.6, 3.58, 3.33, 3.43, 3.4]}, {"from_charge": "−1", "to_charge": "−2", "above_valence_edge_in_hse06_ev": {"mean": 5.54, "sites": 1}, "below_conduction_edge_in_hse06_ev": {"mean": -0.37, "sites": 1}, "above_valence_edge_by_site_in_hse06_ev": [null, null, null, 5.54, null, null], "notes_on_hse06": ["At 5 of the 6 sites there is no value, as a carrier lay away from the defect, the orbital nearest the gap wasn't the defect's, the changed state wasn't found on it, or a calculation failed. The mean leaves such sites out.", "At 1 of the 6 sites it lies within the conduction band."]}, {"from_charge": "−2", "to_charge": "−1", "above_valence_edge_in_hse06_ev": {"mean": 3.94, "standard_deviation": 0.44, "sites": 6}, "below_conduction_edge_in_hse06_ev": {"mean": 1.33, "standard_deviation": 0.66, "sites": 6}, "above_valence_edge_by_site_in_hse06_ev": [3.46, 3.61, 4.41, 3.77, 4.55, 3.83]}], "u_by_charge_in_hse06_ev": {"−1": {"mean": 0.2, "standard_deviation": 0.41, "sites": 6}}, "states_in_hse06": [{"charge": "0", "sites_where_it_is_the_lowest_of_the_charges_tried_somewhere_in_the_gap": 6, "sites_by_unpaired_electrons": {"0": 6}}, {"charge": "−1", "sites_by_where_its_carriers_lie": {"bound": 6}, "sites_where_it_is_the_lowest_of_the_charges_tried_somewhere_in_the_gap": 4, "sites_by_unpaired_electrons": {"1": 6}, "sites_by_element_with_most_spin": {"Zr": 6}}, {"charge": "−2", "sites_by_where_its_carriers_lie": {"bound": 6}, "sites_where_it_is_the_lowest_of_the_charges_tried_somewhere_in_the_gap": 4, "sites_by_unpaired_electrons": {"0": 6}}], "film": {"cells": 6, "atoms_in_a_cell": {"Al": 20, "O": 70, "Zr": 20}, "atoms_of_all_its_cells_by_number_of_bonds_in_r2scan": {"Al": {"4": 47, "5": 56, "6": 17}, "O": {"2": 7, "3": 295, "4": 111, "5": 7}, "Zr": {"5": 6, "6": 38, "7": 58, "8": 18}}, "density_in_r2scan_rvv10_g_per_cm3": 4.6, "static_dielectric_constant_in_r2scan": 15.85, "electronic_dielectric_constant_in_r2scan": 3.96, "gap_in_hse06_ev": 5.27, "gap_in_r2scan_ev": 4.08}, "run_times": ["a batch of r²SCAN relaxations in our DFT code, 51 runs (110 atoms): 10 to 423 s each on 16 vCPUs (AMD EPYC).", "a batch of HSE06 relaxations in our DFT code, 24 runs (110 atoms): 37 to 1,993 s each on 16 vCPUs (AMD EPYC, Intel Xeon).", "a batch of HSE06 single points in our DFT code, 6 runs (110 atoms): 81 to 110 s each on 16 vCPUs (AMD EPYC)."]}